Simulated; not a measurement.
{"material": "amorphous SiO₂/largely crystalline HfO₂ with an oxide layer of 75% P and 25% Po", "family": "dipole layers between amorphous silica and largely crystalline hafnia", "design": {"dopant": "P", "codopant": "Po", "share": 25}, "added_cations_1e14_per_cm2": {"P": 5.44, "Po": 1.81}, "method": "Learned potentials made this structure. NEP89 quenched the two films, and PET-MAD relaxed them, and then, with every mass set to 25 u, melted the middle of the stack at 5000 K, held it at 3200 K for 4.5 ps, cooled it to 1400 K in 9 ps and then to 100 K, and relaxed it. r²SCAN at 500 eV (PAW, Γ point, dipole correction) then relaxed it for up to 12 steps, towards 0.12 eV/Å. Atoms tagged 0 stayed where the potentials put them, and those tagged 2 moved as one body. The undoped stacks' and crystalline oxides' values were calculated beforehand in the DFT code, with the same PAW files. A threshold shift is the vacuum step of a blank, which is the same stack with a layer of HfO₂, less this stack's. In trials with P alone, no chain of bonds joined the silica to the hafnia in 3 of 16 cells. The shift of such a cell is that of two separate faces with the oxide between them, and not of a bonded gate stack.", "check_against_measurements": "This method missed its check: for six elements, differences between mean shifts were 0.32 V off, where 0.25 was allowed and predicting no change gives 0.44. That supports a large change's direction, and not its size. The other quantities are unchecked. No measured shift was compared for P. No measured shift was compared for Po.", "limits": "There is no silicon channel, gate metal or fixed charge, and the layer was put at the interface by hand. The potentials have no explicit long-range electrostatics. PET-MAD's energies favour large dipoles more than r²SCAN's do, so it probably exaggerates differences between layers. The slab's free faces can set its gap. The melt's height is fixed by an assumed volume for each oxide, which the added thickness mostly repeats.", "note": "This is one small glass. Its step scatters from glass to glass by 0.6 to 1.2 V, depending on the layer, so only the mean of many is a prediction. A state's shares are as the DFT code divides it among the atoms, and another division would give other shares.", "zero_of_the_shifts": "The blank only adds HfO₂ to HfO₂, which should shift nothing, yet its vacuum step lies 0.26 ± 0.05 V from that of the stack with no layer, for an unknown cause. So the zero of these shifts is unsure by about that much, and those from the blank were mostly more negative than the measured ones.", "threshold_shift_of_all_cells_V": {"mean": -1.216, "standard_error": 0.086, "cells": 121, "mean_from_the_stack_with_no_layer": -0.967}, "r2SCAN": {"vacuum_step_hafnia_less_silica_eV": 0.921, "slab_gap_eV": 0.723, "highest_filled_state_shares": {"Si": 0.0, "O": 0.94, "Hf": 0.05, "P": 0.01, "Po": 0.0}, "lowest_empty_state_shares": {"Si": 0.02, "O": 0.44, "Hf": 0.0, "P": 0.02, "Po": 0.52}, "threshold_shift_V": -2.787, "largest_force_left_eV_per_angstrom": 0.263, "dopants": {"P": {"effective_coordination_number": 3.92, "oxygen_bond_angstrom": 1.537, "share_of_its_oxygens_on_Si": 0.22, "share_of_its_oxygens_on_Hf": 0.48}, "Po": {"effective_coordination_number": 4.23, "oxygen_bond_angstrom": 2.117, "share_of_its_oxygens_on_Si": 0.22, "share_of_its_oxygens_on_Hf": 0.11}}, "Si_O_Si_bridges": 43, "oxygens_on_one_Si": 10, "O_O_bonds": 0}, "structure_from_the_learned_potentials": {"cell_angstrom": [10.5, 10.5, 30.0], "elements": "Si O O O O Si O Si O O O O O O O O Si O O O O Si Si O Si Si Si Si O O O O O O O O O Si O O O Si Si O O O Si O Si Si Si Si O O Si O O O O O O O Si Si O O Si Si O Si O O O O O O O Hf O O O O O O Hf Hf Hf Hf Hf Hf Hf O O Hf Hf Hf Hf Hf Hf Hf Hf Hf Hf O O O O O Hf O O O Hf O O Hf O O O O O O O O O O O O O Hf O O Hf O O O O O Hf O O O O O O O P O O O O O Po P P P O O P O O O O O O O O Po O O P", "tags": "000001100110010111111111100010001000000110111110011101001001010011111110221112121112121112222121111112212212211121221112221222122211222211122112111111111111111111111111111", "positions_angstrom": [[9.438, 1.567, 7.25], [3.667, 6.087, 7.409], [10.252, 8.343, 5.629], [7.912, 2.169, 7.403], [0.241, 3.894, 8.531], [10.318, 9.062, 11.747], [4.068, 3.098, 19.356], [0.986, 3.529, 7.158], [6.335, 0.138, 7.164], [8.747, 4.673, 13.62], [5.614, 9.416, 9.967], [3.45, 8.221, 8.933], [4.907, 9.695, 5.272], [1.208, 2.055, 10.699], [9.073, 8.654, 8.129], [0.329, 3.393, 12.727], [9.338, 3.869, 12.3], [6.951, 0.737, 11.169], [1.265, 5.683, 10.026], [3.623, 0.964, 14.059], [2.977, 7.324, 11.165], [6.084, 7.939, 10.479], [7.182, 1.609, 12.506], [6.851, 0.385, 16.42], [10.349, 5.083, 9.571], [6.342, 1.71, 7.52], [2.511, 9.424, 8.342], [1.383, 8.343, 5.833], [9.172, 8.961, 12.843], [2.467, 2.821, 7.28], [5.47, 8.047, 7.213], [5.261, 2.635, 6.703], [5.68, 2.189, 12.931], [9.355, 0.16, 6.469], [1.267, 4.969, 6.484], [10.402, 2.577, 6.394], [9.43, 6.233, 8.869], [3.481, 10.419, 5.684], [10.253, 1.352, 8.644], [1.795, 10.308, 9.459], [5.383, 6.757, 9.531], [2.72, 5.62, 6.163], [4.164, 1.655, 12.674], [9.485, 4.641, 10.892], [5.728, 1.572, 9.061], [5.772, 7.722, 12.068], [1.383, 2.252, 12.302], [7.583, 8.795, 5.884], [6.082, 9.27, 6.349], [5.62, 0.512, 10.302], [2.026, 0.985, 14.705], [9.056, 7.693, 9.418], [2.229, 6.995, 5.399], [10.246, 0.009, 11.029], [9.071, 9.065, 6.54], [2.196, 9.582, 5.114], [1.272, 0.921, 13.195], [1.453, 8.596, 7.439], [3.56, 4.339, 5.496], [7.658, 7.785, 10.207], [3.37, 10.364, 7.325], [10.188, 8.017, 10.537], [4.518, 7.212, 8.222], [3.714, 2.834, 6.183], [7.783, 0.602, 13.571], [3.486, 7.834, 13.511], [8.666, 9.863, 14.11], [4.884, 6.912, 13.161], [2.968, 2.807, 12.392], [0.592, 0.796, 9.894], [4.308, 0.808, 11.274], [3.457, 1.497, 5.253], [0.391, 9.941, 22.86], [3.895, 2.167, 23.068], [0.825, 9.22, 18.782], [5.04, 4.259, 15.284], [5.502, 6.001, 17.054], [7.394, 0.695, 24.448], [3.996, 6.135, 19.426], [7.39, 9.94, 22.861], [5.689, 3.7, 21.159], [4.026, 8.714, 19.163], [1.052, 5.23, 16.542], [5.642, 7.101, 24.879], [7.687, 5.025, 20.811], [3.893, 0.693, 24.447], [9.412, 2.256, 19.399], [7.246, 9.876, 20.656], [2.403, 7.436, 19.434], [2.142, 8.532, 23.344], [9.143, 3.285, 23.364], [9.141, 4.659, 24.833], [2.144, 1.845, 24.884], [0.112, 9.819, 16.883], [5.642, 8.531, 23.344], [0.331, 9.736, 20.648], [0.639, 3.2, 16.867], [6.149, 2.414, 19.488], [5.596, 7.412, 18.627], [3.714, 4.652, 20.774], [4.036, 9.958, 20.74], [7.392, 5.951, 24.458], [3.892, 5.952, 24.458], [5.584, 8.77, 21.334], [9.142, 7.1, 24.879], [5.641, 9.906, 24.811], [7.752, 1.059, 19.583], [2.14, 4.659, 24.832], [5.643, 3.283, 23.365], [2.18, 8.856, 21.144], [9.073, 8.997, 21.172], [9.345, 6.053, 20.852], [0.392, 5.951, 24.457], [8.596, 9.343, 17.216], [3.89, 4.691, 22.879], [0.393, 0.695, 24.447], [0.167, 3.785, 18.88], [2.315, 2.436, 17.765], [6.922, 8.776, 19.18], [0.391, 4.693, 22.877], [5.642, 4.66, 24.832], [7.393, 4.693, 22.878], [2.498, 7.169, 17.365], [0.392, 2.17, 23.068], [9.145, 9.904, 24.812], [2.141, 7.101, 24.877], [10.497, 1.081, 20.492], [3.892, 7.415, 23.062], [0.391, 7.414, 23.06], [9.142, 8.53, 23.344], [0.226, 7.686, 16.499], [10.187, 1.454, 17.576], [2.144, 3.284, 23.364], [9.143, 1.843, 24.886], [7.392, 7.414, 23.061], [7.394, 2.169, 23.069], [2.111, 3.552, 21.233], [8.254, 2.72, 12.06], [0.397, 4.875, 20.638], [5.645, 1.844, 24.886], [2.143, 9.906, 24.812], [2.052, 6.062, 20.924], [9.348, 3.443, 21.256], [3.888, 9.94, 22.859], [1.69, 6.135, 12.814], [7.751, 3.628, 19.385], [8.235, 4.109, 15.012], [1.28, 8.684, 12.516], [7.373, 5.294, 15.58], [9.376, 3.83, 15.923], [6.156, 8.472, 16.844], [7.358, 2.893, 14.782], [2.869, 5.174, 11.226], [2.304, 7.547, 12.542], [3.349, 1.877, 18.676], [7.279, 9.387, 16.454], [2.861, 0.893, 19.73], [1.808, 10.366, 15.816], [5.772, 5.512, 15.681], [5.525, 0.788, 20.639], [6.547, 6.24, 19.883], [4.47, 5.481, 12.556], [5.58, 6.652, 14.599], [1.588, 2.438, 15.25], [9.851, 10.303, 15.04], [0.668, 6.426, 18.726], [7.59, 8.963, 14.953], [5.621, 2.054, 16.005], [4.543, 1.229, 17.91], [6.425, 2.988, 17.494], [1.066, 6.612, 17.199]]}, "structure_after_r2SCAN": {"cell_angstrom": [10.5, 10.5, 30.0], "elements": "Si O O O O Si O Si O O O O O O O O Si O O O O Si Si O Si Si Si Si O O O O O O O O O Si O O O Si Si O O O Si O Si Si Si Si O O Si O O O O O O O Si Si O O Si Si O Si O O O O O O O Hf O O O O O O Hf Hf Hf Hf Hf Hf Hf O O Hf Hf Hf Hf Hf Hf Hf Hf Hf Hf O O O O O Hf O O O Hf O O Hf O O O O O O O O O O O O O Hf O O Hf O O O O O Hf O O O O O O O P O O O O O Po P P P O O P O O O O O O O O Po O O P", "tags": "000001100110010111111111100010001000000110111110011101001001010011111110221112121112121112222121111112212212211121221112221222122211222211122112111111111111111111111111111", "positions_angstrom": [[9.438, 1.567, 7.25], [3.667, 6.087, 7.409], [10.252, 8.343, 5.629], [7.912, 2.169, 7.403], [0.241, 3.894, 8.531], [10.39, 9.167, 11.743], [4.727, 3.66, 19.235], [0.986, 3.529, 7.158], [6.335, 0.138, 7.164], [9.296, 4.885, 13.531], [5.824, 9.494, 9.911], [3.45, 8.221, 8.933], [4.907, 9.695, 5.272], [1.402, 2.063, 10.594], [9.073, 8.654, 8.129], [0.889, 3.708, 12.451], [9.755, 3.997, 12.264], [7.294, 0.925, 11.004], [1.425, 5.714, 9.932], [4.045, 1.372, 14.068], [2.974, 7.47, 11.231], [6.158, 7.988, 10.443], [7.575, 1.724, 12.397], [7.393, 0.956, 16.172], [10.471, 5.155, 9.522], [6.342, 1.71, 7.52], [2.511, 9.424, 8.342], [1.383, 8.343, 5.833], [9.337, 9.004, 12.909], [2.467, 2.821, 7.28], [5.47, 8.047, 7.213], [5.261, 2.635, 6.703], [6.112, 2.435, 12.76], [9.355, 0.16, 6.469], [1.267, 4.969, 6.484], [10.402, 2.577, 6.394], [9.43, 6.233, 8.869], [3.481, 10.419, 5.684], [10.253, 1.352, 8.644], [1.786, 10.291, 9.453], [5.413, 6.817, 9.526], [2.72, 5.62, 6.163], [4.588, 1.865, 12.63], [9.659, 4.766, 10.873], [5.775, 1.621, 9.06], [5.816, 7.868, 12.019], [1.805, 2.374, 12.129], [7.583, 8.795, 5.884], [6.082, 9.27, 6.349], [5.881, 0.57, 10.308], [2.444, 1.431, 14.682], [9.114, 7.704, 9.432], [2.229, 6.995, 5.399], [10.281, 0.121, 11.05], [9.071, 9.065, 6.54], [2.196, 9.582, 5.114], [1.676, 1.204, 13.181], [1.453, 8.596, 7.439], [3.56, 4.339, 5.496], [7.726, 7.752, 10.225], [3.37, 10.364, 7.325], [10.251, 8.104, 10.533], [4.518, 7.212, 8.222], [3.714, 2.834, 6.183], [8.014, 0.665, 13.474], [3.606, 8.158, 13.518], [8.987, 10.044, 14.146], [4.988, 7.166, 13.223], [3.38, 2.916, 12.105], [0.635, 0.837, 9.884], [4.672, 0.801, 11.389], [3.457, 1.497, 5.253], [1.09, 10.549, 22.79], [4.594, 2.775, 22.998], [1.373, 9.779, 18.707], [5.489, 4.784, 15.462], [6.355, 6.645, 17.022], [8.092, 1.303, 24.379], [4.512, 6.651, 19.186], [8.088, 10.548, 22.792], [6.342, 4.172, 21.111], [4.659, 9.248, 19.13], [1.563, 5.777, 16.44], [6.34, 7.709, 24.81], [8.33, 5.583, 20.772], [4.592, 1.301, 24.378], [10.042, 2.825, 19.381], [7.932, 10.378, 20.59], [2.998, 8.01, 19.323], [2.841, 9.14, 23.275], [9.841, 3.893, 23.294], [9.839, 5.267, 24.764], [2.842, 2.453, 24.814], [0.554, 10.314, 16.88], [6.341, 9.139, 23.274], [1.015, 10.36, 20.611], [1.189, 3.726, 16.834], [6.807, 2.956, 19.458], [6.212, 7.936, 18.72], [4.425, 5.27, 20.685], [4.68, 10.531, 20.689], [8.09, 6.559, 24.389], [4.59, 6.56, 24.388], [6.234, 9.347, 21.25], [9.84, 7.708, 24.81], [6.339, 10.514, 24.741], [8.419, 1.582, 19.508], [2.839, 5.267, 24.763], [6.342, 3.891, 23.295], [2.842, 9.444, 21.051], [9.781, 9.605, 21.119], [9.97, 6.618, 20.714], [1.09, 6.559, 24.388], [9.036, 10.001, 17.261], [4.589, 5.299, 22.809], [1.092, 1.303, 24.378], [0.811, 4.327, 18.788], [2.947, 3.001, 17.641], [7.762, 9.044, 19.266], [1.09, 5.301, 22.808], [6.34, 5.268, 24.763], [8.091, 5.301, 22.808], [2.992, 7.768, 17.204], [1.091, 2.778, 22.999], [9.844, 10.512, 24.742], [2.84, 7.709, 24.808], [11.2, 1.697, 20.427], [4.591, 8.023, 22.993], [1.09, 8.022, 22.991], [9.841, 9.138, 23.275], [0.644, 8.19, 16.49], [10.756, 2.001, 17.501], [2.843, 3.892, 23.294], [9.842, 2.451, 24.816], [8.09, 8.022, 22.992], [8.093, 2.777, 23.0], [2.833, 4.183, 21.127], [8.819, 2.717, 12.11], [1.067, 5.475, 20.572], [6.344, 2.452, 24.817], [2.842, 10.514, 24.743], [2.711, 6.69, 20.853], [10.029, 4.032, 21.179], [4.586, 10.548, 22.79], [1.652, 6.547, 13.018], [8.389, 4.191, 19.322], [8.703, 4.48, 14.954], [1.414, 9.018, 12.462], [7.847, 5.767, 15.274], [9.82, 4.299, 15.913], [6.507, 9.286, 17.075], [7.802, 3.293, 14.718], [2.713, 5.385, 11.571], [2.393, 7.863, 12.602], [3.958, 2.45, 18.603], [7.706, 9.976, 16.524], [3.476, 1.478, 19.666], [2.217, 10.829, 15.788], [6.303, 6.022, 15.677], [6.19, 1.306, 20.503], [6.868, 6.658, 20.114], [4.45, 5.729, 12.732], [5.858, 7.093, 14.579], [2.034, 2.918, 15.116], [10.238, 10.588, 14.918], [1.279, 6.937, 18.66], [7.972, 9.24, 15.138], [6.089, 2.561, 16.03], [5.096, 1.718, 17.818], [7.03, 3.466, 17.437], [1.584, 7.15, 17.124]]}, "run_times": ["melt and quench of 2 cells with the learned potential PET-MAD, 64 runs (171 atoms): 2,550 to 6,141 s each on 4 vCPUs (AMD EPYC, Intel Xeon).", "r²SCAN relaxation, 126 runs (171 atoms): 370 to 3,231 s each on 16 vCPUs (AMD EPYC, Intel Xeon).", "HSE06 single point, 4 runs (171 atoms): 713 to 1,000 s each on 16 vCPUs (AMD EPYC)."]}